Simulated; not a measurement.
{"formula": "Tl2VF5", "space_group": "C2/c", "property": "refractive index and optical absorption", "method": {"name": "r²SCAN+U by independent particles, moved to HSE06's gap, without excitons, local fields, phonons or spin–orbit coupling", "program": "dft", "known_error": "We have no test on magnets, and in our tests on 54 other crystals with direct gaps over 1.2 eV, it missed the refractive index measured below the gap by 3% on average."}, "notes": ["In a magnet one shift for all transitions is crude, and those within an ion's own shell, which colour many such crystals, are missing. If p, d or f levels of Tl form a band edge, spin–orbit coupling mixes them, which can brighten a weak or forbidden transition, though not one that parity forbids, and can shrink the spread between polarisations.", "The onsets share the error of HSE06's gap. In our tests on 44 magnetic insulators of 3d metals, HSE06 missed the measured gap, mostly an edge of absorption, by 0.7 eV on average, and was usually too wide.", "Coordinates of k are in the reciprocal axes of the conventional cell.", "The remaining notes are on the crystal's structure and ground state.", "In our tests on five chlorides and bromides, the gap in r²SCAN with a U was up to 1.5 eV too narrow. We have tested no fluoride, whose gap may be several eV too narrow.", "r²SCAN+U can choose the wrong magnetic order, or give one to a crystal that really has none."], "caution": "Some of these results are doubtful; see the notes after them.", "values": {"refractive_index_at_long_wavelengths": 1.77, "electronic_permittivity": 3.13, "refractive_index_at_589_nm": 1.8, "refractive_index_at_589_nm_by_polarisation": {"at 17° from c": 1.77, "at 15° from a": 1.8, "along b": 1.83}, "birefringence_at_long_wavelengths": 0.053, "birefringence_at_589_nm": 0.058, "abbe_number": 36, "onset_of_direct_absorption_at_1_per_μm_eV": 4.68, "onset_above_band_gap_eV": 1.12, "onset_of_direct_absorption_at_10_per_μm_eV": 5.51, "direct_absorption_at_589_nm_per_μm": 0, "efficiency_of_an_ideal_solar_cell_0.5_μm_thick_by_direct_absorption_percent": 0.2}, "structure": {"cell": {"a": 13.578, "b": 6.074, "c": 7.737, "beta": 122.29}, "sites": [["Tl", "8f", 0.1636, 0.5038, 0.4767], ["V", "4a", 0, 0, 0], ["F", "4e", 0, 0.8931, 0.25], ["F", "8f", 0.0493, 0.2868, 0.1169], ["F", "8f", 0.1584, 0.097, 0.6235]], "relaxed_in": "r²SCAN+U (U = 1 eV on V)", "starting_structure": "a calculated one from the Alexandria database"}, "ground_state": {"method": "r²SCAN+U", "program": "dft", "energy_above_hull_meV_per_atom": 0, "magnetic_order": "antiferromagnetic"}, "notes_on_the_results": {"notes": ["Every transition is moved up by 1.67 eV, which makes the least direct gap 3.57 eV, as in HSE06. That is also its band gap, to within 0.02 eV.", "The transition across r²SCAN+U's least direct gap, at a point near k = (0.67, 0.33, −0.04), is forbidden or nearly so: its Kane energy 2|p|²/m is under 0.01 eV. No transition at that point up to 3.0 eV higher has a mean Kane energy of 1 eV.", "Direct absorption that is under 1 per μm, but can still matter in a thick piece, begins at the least direct gap of 3.57 eV.", "Some polarisation reaches 1 per μm at 3.62 eV, but from 3.70 to 4.59 eV none does, and only at 4.83 eV do they all. The first polarisation lies at 3° from a and the last at 19° from a, 22° apart. In between, the strongest absorption falls back to 0.00 per μm, at 3.91 eV.", "Up to 11 eV, the mean ε₂, smoothed by 0.1 eV, has peaks of 0.69 at 5.6 eV, 5.3 at 7.4 eV and 3.5 at 9.6 eV.", "A weaker band lies below the main absorption, and the onset at 1 per μm may be either's."]}, "run_times": {"this_property": ["HSE06 single point with band energies (16 atoms, 30 k-points, bands at 8 k-points, spin-polarised): 89 s on 16 vCPUs (Intel Xeon).", "r²SCAN+U single point with independent-particle optics (16 atoms, 144 k-points, 139 bands, k·p interpolation between the k-points, spin-polarised): 2.0 min on 16 vCPUs (Intel Xeon).", "r²SCAN+U single point with independent-particle optics (16 atoms, 144 k-points, 1 k-point for the optics, 35 empty bands, spin-polarised): 59 s on 16 vCPUs (Intel Xeon).", "Together these used 72 vCPU-minutes."]}}